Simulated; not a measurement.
{"formula": "YMgZn", "space_group": "P-62m", "property": "electric field gradients and quadrupole couplings", "method": {"name": "r²SCAN", "program": "dft", "known_error": "In our tests on 74 crystals, 83 quadrupole couplings of various elements lay typically 10% from the measured ones, and within 25% four times in five, though small ones can be far off."}, "notes": ["The gradients are for atoms at rest. Vzz is the tensor's principal value of largest size. A coupling is the size of eQVzz/h, for the isotope's tabulated quadrupole moment Q (Stone, IAEA, INDC(NDS)-0833, 2021). A site's number counts its element's sites in the structure's order."], "caution": "Some of these results are doubtful; see the notes after them.", "values": {"sites": {"Y": {"Vzz_1e21_V_per_m2": 4.56, "asymmetry": 0.55}, "Mg": {"Vzz_1e21_V_per_m2": 0.44, "asymmetry": 0.71, "isotope": "25Mg", "quadrupole_coupling_size_MHz": 2.13, "highest_NQR_line_MHz": 0.59}, "Zn1": {"Vzz_1e21_V_per_m2": 1.67, "asymmetry": 0.0, "Vzz_axis": "along c", "isotope": "67Zn", "quadrupole_coupling_size_MHz": 4.93, "highest_NQR_line_MHz": 1.48}, "Zn2": {"Vzz_1e21_V_per_m2": 1.6, "asymmetry": 0.0, "Vzz_axis": "along c", "isotope": "67Zn", "quadrupole_coupling_size_MHz": 4.73, "highest_NQR_line_MHz": 1.42}}}, "structure": {"cell": {"a": 7.583, "c": 4.09}, "sites": [["Y", "3f", 0.4135, 0, 0], ["Mg", "3g", 0.7542, 0, 0.5], ["Zn", "1a", 0, 0, 0], ["Zn", "2d", "1/3", "2/3", 0.5]], "relaxed_in": "r²SCAN", "starting_structure": "a calculated one from the Materials Project"}, "ground_state": {"method": "r²SCAN", "program": "dft", "energy_above_hull_meV_per_atom": 0, "magnetic_order": "none"}, "notes_on_the_results": {"notes": ["At Zn1, a coarser mesh of k-points changes the gradient by 7%.", "At Y and Mg, a coarser mesh of k-points may change the gradient by up to a quarter, or by 0.04 × 10²¹ V/m² where it is small."]}, "run_times": {"this_property": ["r²SCAN single point with electric field gradients (9 atoms, 2,420 k-points): 9 s on 16 vCPUs (AMD EPYC).", "r²SCAN single point with electric field gradients (9 atoms, 1,296 k-points): 54 s on 4 vCPUs (AMD EPYC).", "Together these used 6.0 vCPU-minutes."]}}